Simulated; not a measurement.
{"formula": "Sc8CN3S3", "space_group": "R-3m", "property": "relaxed structure and formation energy", "method": {"name": "r²SCAN", "program": "dft", "known_error": "On compounds other than oxides and halides in our tests, it missed measured formation enthalpies by 0.06 eV per atom and volumes by 1.6% on average. Its competing phases and elements may have used any of our builds. Put on one zero, their energies agreed within 0.13 meV per atom in nine of ten, but about one magnetic run in fifty ended in another state."}, "notes": ["A learned potential took the relaxation's first steps, and DFT finished it. No distortion of lower symmetry was looked for, except any that an order of spins or orbitals brings, so the crystal may be unstable against one.", "The hull is built from a list of measured and predicted phases of these elements, in the same method. Most of those were relaxed by a learned potential and then loosely by DFT, which in a few left the potential's cell as it was.", "In our tests the cohesive energies of 22 transition metals missed by 0.4 eV per atom on average, and a compound carries its elements' errors in proportion.", "The states at the Fermi level are averaged over about 0.1 eV.", "A label such as Sc1 counts that element's sites, in the structure's order.", "The formation energy is relative to hcp Sc (ferromagnetic in r²SCAN, unlike the real metal; the moments lower that metal by about 40 meV per Sc atom), graphite, N₂ molecules and orthorhombic S₈.", "Our list of phases has no other structure of this formula, so none was compared."], "structure": {"cell": {"a": 6.708, "c": 17.375}, "sites": [["Sc", "6c", 0, 0, 0.2665], ["Sc", "18h", 0.1658, 0.8342, 0.597], ["C", "3a", 0, 0, 0], ["N", "9e", 0.5, 0, 0], ["S", "9d", 0.5, 0, 0.5]], "relaxed_in": "r²SCAN", "before_relaxation": {"source": "a calculated one from the Alexandria database", "space_group": "R-3m", "cell": {"a": 6.723, "c": 17.473}, "sites": [["Sc", "6c", 0, 0, 0.2666], ["Sc", "18h", 0.166, 0.834, 0.5971], ["C", "3a", 0, 0, 0], ["N", "9e", 0.5, 0, 0], ["S", "9d", 0.5, 0, 0.5]]}}, "values": {"formation_energy_eV_per_atom": -1.838, "energy_above_hull_meV_per_atom": 39, "cohesive_energy_eV_per_atom": 6.04, "band_gap_eV": 0.0, "states_at_fermi_level_per_eV_per_atom": 0.38, "unenhanced_sommerfeld_coefficient_mJ_per_K2_per_mol_of_atoms": 0.89, "density_g_per_cm3": 3.75, "volume_Å3_per_atom": 15.05, "magnetic_order": "none", "dimensions_of_bonding": 3, "is_polar": false, "nearest_neighbours_Å": {"Sc–N": 2.26, "Sc–C": 2.29, "Sc–S": 2.57}, "neighbours": {"Sc1": "3 N at 2.26 Å, 3 S at 2.60 Å and 9 Sc (3 at 3.06 and 6 at 3.35 Å) [ScN₃S₃ octahedron, angles 80 to 96°]", "Sc2": "2 N at 2.28 Å, 1 C at 2.29 Å, 2 S at 2.57 Å and 9 Sc at 3.06 to 3.37 Å", "C": "6 Sc at 2.29 Å", "N": "6 Sc (2 at 2.26 and 4 at 2.28 Å)", "S": "6 Sc (4 at 2.57 and 2 at 2.60 Å)"}, "lowest_mixture_of_other_formulas": [{"formula": "Sc6N5", "space_group": "C2/m", "share_of_atoms": 0.44, "formation_energy_eV_per_atom": -2.002, "structure_is_from": "Alexandria"}, {"formula": "Sc6CS5", "space_group": "C2/m", "share_of_atoms": 0.267, "formation_energy_eV_per_atom": -1.96, "structure_is_from": "Alexandria"}, {"formula": "Sc3CS2", "space_group": "C2/m", "share_of_atoms": 0.267, "formation_energy_eV_per_atom": -1.777, "structure_is_by_analogy": true}, {"formula": "Sc", "share_of_atoms": 0.027}], "energy_above_that_mixture_meV_per_atom": 39}, "notes_on_the_results": {"notes": ["Through its 3 N and 3 S, Sc1 shares edges with 12 Sc, and corners with 6 Sc (Sc–N/S–Sc 180°). Through its 1 C, 2 N and 2 S, Sc2 shares edges with 8 Sc, and corners with 9 Sc (Sc–N/S/C–Sc 94 to 180°).", "No lower state came from starting with parallel spins."]}, "run_times": {"relaxation_and_ground_state": ["The learned potential PET-MAD, first guess at the structure, which DFT may not use (15 atoms): 15 s on 4 vCPUs (AMD EPYC).", "r²SCAN single point, 4 runs (15 atoms): from 7 s (162 k-points, light settings) to 17 s (162 k-points, spin-polarised, light settings) on 4 vCPUs (AMD EPYC), summing to 54 s.", "r²SCAN single point (15 atoms, 432 k-points): 10 s on 16 vCPUs (AMD EPYC).", "r²SCAN relaxation (15 atoms, 6×6×6 k-mesh, 5 steps): 11 s on 16 vCPUs (AMD EPYC).", "r²SCAN single point with band energies (15 atoms, 6×6×6 k-mesh, bands at 111 k-points): 12 s on 16 vCPUs (AMD EPYC).", "Together these used 13 vCPU-minutes."]}}